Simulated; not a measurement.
{"film": "amorphous In–Ga–Zn oxide (In:Ga:Zn = 1:3:6)", "defect": "one added H", "method": "Plane-wave PAW DFT in VASP 6.6.1, with the potentials In_d, Ga_d_GW, Zn, O and H, at 450 eV, in a periodic amorphous cell of about 72 metal atoms, made self-consistent at the one k-point (¼, ¼, ¼). Each run begins with a rough one in PBEsol, which in a charged cell gives a BRMIX warning, as it starts from neutral atoms. Every run is a single point at a structure that r²SCAN relaxed in our DFT code, in a cell that a learned potential had quenched. A defect's structure is a minimum from a search about one site. It needn't be the lowest there, nor its charge the stable one. The cell has one defect for about 100 O, and a uniform background cancels any charge. Its O are matched to the perfect film's by the least movement, which also names any vacant site, and a distance from the defect is from the nearest of that site and its H. r²SCAN and LAK are meta-GGAs, and HSE06 is a screened hybrid. A shift is a core electron's binding energy, as XPS sees it, less its element's mean in the perfect cell. An initial-state shift has no hole, and is that of the depth of r²SCAN's 1s level, for the metals too. A shift with the hole comes from the cost in total energy of taking an electron from one atom's O 1s, In 3d, Ga 2p or Zn 2p shell and out of the cell, while the valence electrons relax, without spin, and the atoms and the other core electrons are held. That cost less the 1s level's depth is set against its mean over eight O, or two atoms of that metal, drawn at random from the perfect cell, and the difference is added to the initial-state shift. A defect's cell is aligned with the perfect one on the levels of the half of the atoms that lie furthest from the defect. The atoms described are any hydroxyl's O, the nearest metal to any H on metal and, where electrons are trapped, the nearby metal or pair of metals whose spheres gain most s electrons in r²SCAN. Beside an H, those must also match the metals that hold the electrons in our DFT code. If that leaves no O or no metal, the most changed one is added, which is that within 4 Å whose 1s level the defect moves most, up or down. In, Ga and Zn count as bonded to O within 2.65, 2.35 and 2.5 Å, and to H within 2.45, 2.2 and 2.25, and H to O within 1.3.", "film's_making": "The film is modelled by 8 cubic, periodic and stoichiometric cells of 154 atoms, with no surface and no hydrogen of their own. A learned potential cooled each from a melt, at 10 K/ps from 1,900 to 700 K, at no pressure. r²SCAN relaxed the cells to zero pressure, though a cube keeps a shear stress of about 1 GPa, and aged them: it put a vacancy (neutral, and +2) or a proton at each O, or a hydride beside each metal atom, relaxed, undid that and relaxed again, and kept any form that was over 0.04 eV lower with no O–O or metal–metal bond. A wider search can still find lower ones. A sputtered or ALD film isn't made so, and its structure may differ.", "known_errors": "An initial-state shift can have the wrong sign beside a defect: in our first 450 or so defects, r²SCAN's hole added 0.4 to 1.0 eV at a hydroxyl, and took 0.3 to 1.0 eV from a metal with trapped electrons, 0.2 ± 0.1 from a hydride's metal and 0.1 ± 0.2 from an O beside a vacancy. Beside a charged defect that was alone, with no free carriers, the shifts would be roughly 0.2 eV higher for each positive charge and lower for each negative one, which can be 100% of them, and that isn't added. The few drawn atoms leave the zero of the shifts with a hole unsure by about 0.04 eV, or 8% of a shift of 0.5 eV. In five defects' cells, a cutoff of 600 eV or four k-points moved r²SCAN's shifts by at most 0.01 eV, or 2% of their mean size. Between gases, such shifts were within about 5% of those of PySCF with all electrons, though each metal had only two or three gases. No larger cell was tried, and no second code has repeated a film.", "lab_check": "Against hydroxyls' measured O 1s shifts in eight crystalline hydroxides and oxyhydroxides, r²SCAN's were 14% (0.16 eV) off on average, mostly too small, which passes our bar of 25%. LAK's and HSE06's were 12% off. In amorphous InGaZnO₄, ZnGa₂O₄ and ZnAl₂O₄, seven separations of O 1s from a metal's line, less the same in that metal's own oxide, were 92% (0.23 eV) off in r²SCAN, which misses that bar, though the sources themselves scatter by 0.1 to 0.3 eV. The shifts of metal–metal bonds in GaSe and InSe had the right sign and were 33% too small, but are too few for a test. No shift at a vacancy or a hydride was checked.", "series": "XPS shifts: added H atoms in amorphous In–Ga–Zn oxide (In:Ga:Zn = 1:3:6)", "cell": {"name": "cell 8, site 110", "atoms_with_no_defect": "In7 Ga21 Zn42 O84", "side_Å": 12.48, "film's_density_g/cm³": 5.44}, "charge": "−1", "hydrogen_is": "a hydroxyl", "atoms_within_4_Å_of_the_defect_or_described_below,_by_their_numbers_in_this_cell,_xyz_in_Å": "H 154: 0.00 0.00 0.00; O 89: 0.01 0.55 -0.83; O 133: -0.01 -0.99 1.33; Ga 8: 1.34 1.87 -0.99; Zn 49: -0.19 -0.58 -2.47; O 104: -0.38 -2.26 -1.53; In 6: 0.51 -2.89 0.52; In 1: 1.92 -0.55 2.25; Ga 10: -1.41 -0.97 2.50; O 73: 2.84 1.02 -0.39; O 128: 2.49 -1.68 0.59; Zn 54: 2.85 -0.78 -1.05; O 135: 1.01 3.15 0.32; O 130: -1.56 0.81 2.88; Ga 26: -1.81 2.46 -1.53; O 110: 1.81 -1.17 -2.74; O 122: 1.92 1.56 2.53; Zn 40: -2.80 1.61 1.67; O 86: -2.12 2.97 0.34; Zn 61: 0.11 1.63 3.50; O 146: 1.55 2.42 -2.72; O 77: -3.22 1.26 -1.94; Zn 66: -0.28 2.44 -3.42", "about_this_form": ["A wider search in r²SCAN has since found a lower form at this site and charge.", "In r²SCAN this form's highest filled level lies over the conduction edge or within 0.3 eV of it, so in a larger cell the band may take its electrons.", "Its H is bonded as at charge +1, and metals nearby trap the two further electrons. Except in Ga-rich films with no In, such forms nearly always lie over their site's form at +1 in HSE06, even with the Fermi level at the conduction edge."], "atoms": [{"line": "O 1s of atom 89", "is": "a hydroxyl's O", "neighbours_(and_how_many_O_each_metal_has)": "Ga at 1.87 Å (4 O), Zn at 2.00 Å (4 O); H at 1.001 Å", "from_the_defect_Å": 1.0, "in_the_perfect_film": "Ga at 1.84 Å (4 O), Ga at 1.86 Å (4 O), Zn at 2.01 Å (4 O)", "moved_from_there_Å": 0.89, "initial-state_shift_in_r²SCAN_eV": 0.3, "of_which_the_change_from_the_perfect_film_eV": -0.02, "shift_with_the_hole_eV": {"r²SCAN": 0.79, "LAK": 0.86, "HSE06": 0.74}}, {"line": "Ga 2p of atom 26", "is": "a metal with a share of the trapped electrons", "neighbours": "O at 1.90, 1.92 and 1.96 Å; nearest metal Zn at 2.43 Å", "from_the_defect_Å": 3.41, "in_the_perfect_film": "O at 1.82, 1.84, 1.86 and 1.90 Å; nearest metal Zn at 2.95 Å", "moved_from_there_Å": 0.38, "s_electrons_gained_in_r²SCAN": 0.16, "initial-state_shift_in_r²SCAN_eV": -0.13, "of_which_the_change_from_the_perfect_film_eV": -0.68, "shift_with_the_hole_eV": {"r²SCAN": -0.83, "LAK": -0.89, "HSE06": -0.98}}, {"line": "Zn 2p of atom 66", "is": "a metal with a share of the trapped electrons", "neighbours": "O at 1.94, 1.96 and 2.09 Å; nearest metal Ga at 2.43 Å", "from_the_defect_Å": 4.21, "in_the_perfect_film": "O at 1.90, 1.91, 2.05 and 2.32 Å; nearest metal Ga at 2.95 Å", "moved_from_there_Å": 0.27, "s_electrons_gained_in_r²SCAN": 0.06, "initial-state_shift_in_r²SCAN_eV": 0.2, "of_which_the_change_from_the_perfect_film_eV": -0.25, "shift_with_the_hole_eV": {"r²SCAN": -0.46, "LAK": -0.53, "HSE06": -0.57}}], "other_atoms_within_4_Å": {"columns": "the atom (and its neighbours), its distance from the defect in Å, its initial-state shift in r²SCAN, and the change in that from the perfect film, in eV", "rows": ["O 133 (In2Ga) 1.66 -0.19 0.32", "Ga 8 (4 O) 2.50 0.00 -0.03", "Zn 49 (4 O) 2.54 0.06 -0.20", "O 104 (InZn3) 2.76 -0.42 -0.13", "In 6 (6 O) 2.98 -0.37 0.07", "In 1 (5 O) 3.01 0.07 0.15", "Ga 10 (4 O) 3.03 -0.39 0.14", "O 73 (GaZn2) 3.04 -0.42 -0.17", "O 128 (In2Zn2) 3.06 -0.26 0.09", "Zn 54 (4 O) 3.14 -0.47 -0.01", "O 135 (Ga3) 3.33 0.40 0.04", "O 130 (GaZn2) 3.37 -0.23 -0.04", "O 110 (GaZn3) 3.49 0.35 -0.11", "O 122 (InGaZn2) 3.54 0.17 0.02", "Zn 40 (4 O) 3.64 -0.28 -0.14", "O 86 (Ga2Zn2) 3.67 0.83 -0.32", "Zn 61 (4 O) 3.87 0.08 0.00", "O 146 (Ga2Zn) 3.96 0.02 -0.19", "O 77 (Ga2Zn) 3.96 -0.09 -0.47"]}, "initial-state_shifts_in_r²SCAN_of_the_cell's_83_O_other_than_a_hydroxyl's": {"mean_change_from_the_perfect_film_of_the_11_within_4_Å_eV": -0.09, "greatest_eV": {"here": 0.83, "at_the_same_sites_in_the_perfect_film": 1.15}, "number_over_+0.8_eV": {"here": 1, "at_the_same_sites_in_the_perfect_film": 1}}, "rough_addition_to_the_shifts_beside_the_defect_if_it_were_alone,_with_no_background_or_free_carriers,_as_a_point_charge_in_the_film's_calculated_static_permittivity_eV": -0.24, "mean_seconds_for_one_hole_on_16_vCPUs,_with_the_last_two_starting_from_r²SCAN's_orbitals": {"the start in PBEsol": 258, "r²SCAN": 292, "LAK": 408, "HSE06": 2517}, "run_times": ["r²SCAN ground state, with core levels and field gradients, in VASP, 2 runs (154 to 155 atoms): 415 to 494 s each on 16 vCPUs (AMD EPYC, Intel Xeon).", "single points with a core hole in r²SCAN, then LAK, then HSE06, in VASP, 3 runs (155 atoms): 2,892 to 4,444 s each on 16 vCPUs (AMD EPYC, Intel Xeon).", "LAK ground state, with core levels and field gradients, in VASP (155 atoms): 538 s on 16 vCPUs (AMD EPYC).", "HSE06 ground state, with core levels and field gradients, in VASP (155 atoms): 2,693 s on 16 vCPUs (Intel Xeon)."]}